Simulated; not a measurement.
{"formula": "Cd2Os(CN)6", "space_group": "P-31m", "property": "refractive index and optical absorption", "method": {"name": "r²SCAN by independent particles, moved to HSE06's gap, without excitons, local fields, phonons or spin–orbit coupling", "program": "dft", "known_error": "In our tests on 54 crystals with direct gaps over 1.2 eV, it missed the refractive index measured below the gap by 3% on average, while Abbe numbers were about a quarter too high, and absorption near the edge was often only half the measured."}, "notes": ["If p, d or f levels of Os form a band edge, spin–orbit coupling mixes them, which can shrink the spread between polarisations.", "If this gap lies between the filled and the empty d levels of Os, excitations within that shell can absorb light far below it.", "The onsets share the error of HSE06's gap. In our tests on 13 compounds of Ru, Rh or Os without moments, to which it gave under 2.3 eV, HSE06's gap was always wider than the measured one, by 0.35 eV on average.", "The remaining notes are on the crystal's structure and ground state.", "The gap in r²SCAN is typically 20 to 30% too narrow, by our tests.", "With spin–orbit coupling a gap in r²SCAN is usually too narrow, so it needn't be nearer the real one than the gap without."], "caution": "Some of these results are doubtful; see the notes after them.", "structure": {"cell": {"a": 6.363, "c": 6.616}, "sites": [["Cd", "2c", "1/3", "2/3", 0], ["Os", "1b", 0, 0, 0.5], ["C", "6k", 0.2501, 0, 0.3153], ["N", "6k", 0.3864, 0, 0.1956]], "relaxed_in": "r²SCAN", "starting_structure": "a calculated one from the Open Quantum Materials Database"}, "values": {"refractive_index_at_long_wavelengths": 1.99, "electronic_permittivity": 3.95, "refractive_index_at_589_nm": 2.05, "refractive_index_at_589_nm_by_polarisation": {"across c": 2.0, "along c": 2.16}, "birefringence_at_long_wavelengths": 0.142, "birefringence_at_589_nm": 0.163, "abbe_number": 20, "onset_of_direct_absorption_at_1_per_μm_eV": 3.76, "onset_above_band_gap_eV": 0.03, "onset_of_direct_absorption_at_10_per_μm_eV": 4.24, "direct_absorption_at_589_nm_per_μm": 0, "efficiency_of_an_ideal_solar_cell_0.5_μm_thick_by_direct_absorption_percent": 0.4}, "ground_state": {"method": "r²SCAN", "program": "dft", "energy_above_hull_meV_per_atom": 114, "magnetic_order": "none"}, "notes_on_the_results": {"notes": ["Every transition is moved up by 0.77 eV, which makes the least direct gap 3.73 eV, as in HSE06. That is also its band gap.", "The transition across r²SCAN's least direct gap, at Γ, is allowed: its Kane energy 2|p|²/m is 1.72 eV, as a mean over polarisations (2.6 across c and 0.00 along c). That is summed over the 2 transitions within about 0.03 eV of the lowest.", "Some polarisation reaches 1 per μm at 3.74 eV, and at 4.21 eV all of them do, a spread of 0.47 eV. By axis, it is first reached at 3.74 eV across c and 4.21 eV along c.", "Up to 11 eV, the mean ε₂, smoothed, has peaks of 3.5 at 4.6 eV, 5.2 at 6.0 eV, 7.6 at 6.6 eV and 4.4 at 9.1 eV.", "Spin–orbit coupling, which is left out, narrows the least direct gap by 0.25 eV, and may move the onsets by as much."]}, "run_times": {"this_property": ["HSE06 single point with band energies (15 atoms, 4×4×4 k-mesh, bands at 2 k-points): 20 s on 16 vCPUs (AMD EPYC).", "r²SCAN single point with independent-particle optics, 2 runs (15 atoms, 81 k-points): 13 s (1 k-point for the optics, 30 empty bands) and 3.0 min (54 empty bands) on 4 vCPUs (AMD EPYC).", "Together these used 18 vCPU-minutes."]}}